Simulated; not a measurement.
{"formula": "DyOsB4", "space_group": "Pbam", "property": "plasma frequency and Fermi velocity", "method": {"name": "r²SCAN", "program": "Our DFT code and BoltzTraP2 26.3.1", "known_error": "In our tests on 28 metals, its plasma frequencies missed the measured ones by 13% in the median and were mostly too high, most of all in the magnets Fe and FeSn, at 1.7 and 2.6 times the measured."}, "notes": ["BoltzTraP2 interpolated the bands from 390 irreducible k-points. The sums over the Fermi surface are at 300 K, without spin–orbit coupling. The plasma frequency is Drude's, unscreened. All electrons are taken to have one mean free path λ, which isn't calculated. Correlations that make electrons heavier are left out.", "The remaining notes are on the crystal's structure and ground state.", "Dy is calculated as trivalent, with its 4f electrons held in the core, so their moment and levels are left out. Its PAW file is pslibrary's, regenerated with an added f projector that was set by agreement with VASP.", "The ground state's values with spin–orbit coupling are our DFT code's without it, plus the changes that VASP finds in r²SCAN, since our DFT code can't add it with our PAW files that hold 4f electrons in the core."], "structure": {"cell": {"a": 5.951, "b": 11.514, "c": 3.563}, "sites": [["Dy", "4g", 0.128, 0.1501, 0], ["Os", "4g", 0.1408, 0.4066, 0], ["B", "4h", 0.0251, 0.6911, 0.5], ["B", "4h", 0.1123, 0.5466, 0.5], ["B", "4h", 0.1368, 0.97, 0.5], ["B", "4h", 0.2114, 0.8144, 0.5]], "relaxed_in": "r²SCAN", "starting_structure": "a calculated one from the Materials Project"}, "values": {"plasma_frequency_eV": 2.98, "rms_fermi_velocity_1e5_m_per_s": 5.01, "resistivity_times_mean_free_path_1e-16_ohm_m2": 29.7, "lowest_plasma_frequency_eV": 2.67, "highest_plasma_frequency_eV": 3.13, "resistivity_times_mean_free_path_along_best_axis_1e-16_ohm_m2": 25.7, "resistivity_times_mean_free_path_along_worst_axis_1e-16_ohm_m2": 35.2}, "ground_state": {"method": "r²SCAN", "program": "our DFT code", "energy_above_hull_meV_per_atom": 0, "magnetic_order_without_4f_moments": "none"}, "notes_on_the_results": {"notes": ["The plasma frequency is 3.13 eV along a, 3.10 along b and 2.67 along c, with a root mean square of 2.98. On their own k-mesh, these sums have 0.14 states per eV and atom at the Fermi level.", "The resistivity times λ is 25.7 × 10⁻¹⁶ Ω m² along a, 29.5 along b and 35.2 along c, with a harmonic mean of 29.7."]}, "run_times": {"this_property": ["Our DFT code, r²SCAN single point with band energies, 5 runs (24 atoms, 210 k-points): from 12 s (bands at 66 k-points) to 35 s (bands at 320 k-points) on 16 vCPUs (AMD EPYC), summing to 2.2 min.", "BoltzTraP2, band interpolation and Boltzmann transport, 3 runs (24 atoms, 7 bands): from 3 s (66 irreducible k-points) to 4 s (390 irreducible k-points) on 4 vCPUs (Intel Xeon), summing to 11 s.", "Together these used 35 vCPU-minutes."]}}